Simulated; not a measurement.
{"formula": "Cs3NaU2Te6", "space_group": "C2/m", "property": "Bader charges", "method": {"name": "r²SCAN+rVV10, with Bader's analysis of the density", "program": "our DFT code", "known_error": "In our tests on over 100 crystals, our DFT code's and VASP's mean charges of an element differed by 0.01 e in the median, and by about 0.3 e at most, in perchlorates, where our DFT code's match a calculation with all the electrons."}, "notes": ["A Bader charge is not an oxidation state: in a salt it's usually smaller, and in an alloy it also counts how the atoms share the space.", "Our own script averages the atoms' charges, and gives any maximum of the density on a bond between two like atoms of a non-metal or metalloid to those atoms.", "Electrons between the atoms, as in an electride, count as an atom's unless the density has a maximum there.", "The values leave out spin–orbit coupling.", "The remaining notes are on the crystal's structure and ground state.", "A partly filled 5f shell has several states in r²SCAN, and a calculation can end in one that is up to 0.1 eV per atom above the lowest, with another gap and another ranking of the magnetic orders. In our tests, r²SCAN's volumes for metals with moments on uranium ran from 4% too small to 7% too large.", "DFT can miss strong correlation in the 5f bands of uranium, so the real states at the Fermi level may be quite different.", "The ground state's two gaps alone don't show whether spin–orbit coupling has inverted the bands.", "r²SCAN+rVV10 can give a metal moments that are too large, or that the real one lacks, and can choose the wrong order."], "caution": "The crystal's structure or ground state is in some doubt; see the notes after the results.", "values": {"mean_charges_e": {"Cs": 0.76, "Na": 0.86, "U": 1.79, "Te": -1.12}, "mean_basin_volumes_Å3": {"Cs": 40.5, "Na": 10.6, "U": 23.3, "Te": 50.5}}, "structure": {"cell": {"a": 7.939, "b": 13.73, "c": 9.215, "beta": 106.44}, "sites": [["Cs", "2a", 0, 0, 0], ["Cs", "4g", 0, 0.3445, 0], ["Na", "2d", 0, 0.5, 0.5], ["U", "4h", 0, 0.1676, 0.5], ["Te", "4i", 0.21, 0, 0.6883], ["Te", "8j", 0.2426, 0.3222, 0.6952]], "relaxed_in": "r²SCAN+rVV10", "starting_structure": "a calculated one from the Alexandria database"}, "ground_state": {"method": "r²SCAN+rVV10", "program": "our DFT code", "energy_above_hull_meV_per_atom": 0, "magnetic_order": "ferromagnetic"}, "notes_on_the_results": {"notes": ["The remaining notes are on the crystal's structure and ground state.", "The ground state's moments on uranium are the spins alone, without the orbital moments that spin–orbit coupling brings. The real moments on uranium, and their order, may be quite different, and in many such metals they vanish.", "The gap depends on the magnetic order: on the k-points of the final runs in r²SCAN+rVV10, an order with opposed spins at +14.3 meV per U has a gap of about 0.4 eV, where the given order has none.", "The ground state's bands, in r²SCAN+rVV10, touch or overlap only slightly, and that functional can close a real gap."]}, "run_times": {"this_property": ["Our DFT code, r²SCAN+rVV10 single point with Bader charges (12 atoms, 192 k-points, spin-polarised): 1.9 min on 16 vCPUs (Intel Xeon)."]}}